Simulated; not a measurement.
{"formula": "ZrIrPtIn", "space_group": "I-4m2", "property": "plasma frequency and Fermi velocity", "method": {"name": "r²SCAN", "program": "The DFT code and BoltzTraP2 26.3.1", "known_error": "In our tests on 28 metals, its plasma frequencies missed the measured ones by 13% in the median and were mostly too high, most of all in the magnets Fe and FeSn, at 1.7 and 2.6 times the measured."}, "notes": ["BoltzTraP2 interpolated the bands from 657 irreducible k-points. The sums over the Fermi surface are at 300 K, without spin–orbit coupling. The plasma frequency is Drude's, unscreened. All electrons are taken to have one mean free path λ, which isn't calculated. Correlations that make electrons heavier are left out."], "values": {"plasma_frequency_eV": 2.08, "rms_fermi_velocity_1e5_m_per_s": 5.21, "resistivity_times_mean_free_path_1e-16_ohm_m2": 62.1, "lowest_plasma_frequency_eV": 1.78, "highest_plasma_frequency_eV": 2.57, "resistivity_times_mean_free_path_along_best_axis_1e-16_ohm_m2": 43.2, "resistivity_times_mean_free_path_along_worst_axis_1e-16_ohm_m2": 79.4}, "structure": {"cell": {"a": 4.23, "c": 7.751}, "sites": [["Zr", "2a", 0, 0, 0], ["Ir", "2c", 0, 0.5, 0.25], ["Pt", "2d", 0, 0.5, 0.75], ["In", "2b", 0, 0, 0.5]], "relaxed_in": "r²SCAN", "starting_structure": "a calculated one from the Alexandria database"}, "ground_state": {"method": "r²SCAN", "program": "dft", "energy_above_hull_meV_per_atom": 59, "magnetic_order": "none"}, "notes_on_the_results": {"notes": ["The plasma frequency is 1.78 eV in the ab plane and 2.57 along c, with a root mean square of 2.08. On their own k-mesh, these sums have 0.11 states per eV and atom at the Fermi level.", "The resistivity times λ is 79.4 × 10⁻¹⁶ Ω m² in the ab plane and 43.2 along c, with a harmonic mean of 62.1."]}, "run_times": {"this_property": ["r²SCAN single point with band energies, 5 runs (4 atoms, 9×9×9 k-mesh): from 15 s (bands at 301 k-points) to 21 s (bands at 320 k-points) on 4 vCPUs, summing to 96 s.", "BoltzTraP2, band interpolation and Boltzmann transport, 3 runs (4 atoms, 5 bands): from 11 s (105 irreducible k-points) to 12 s (657 irreducible k-points) on 4 vCPUs (AMD EPYC), summing to 34 s.", "Together these used 8.7 vCPU-minutes."]}}